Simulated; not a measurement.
{"step": "N2H4* → 2 NH2*", "covered_by": "Cl*, 10 in the cell, or 8.9 a nm²", "face": "Mo(110)", "about": "Part of a network of reactions for the thermal atomic layer deposition of Mo on itself. The slab was cut from the crystal at rev-vdW-DF2's lattice (a = 3.149 Å), and is 6.7 Å thick, with its lowest 50% of atoms held. In rev-vdW-DF2's tests of this slab with Cl, CO and an adatom, a finer k-mesh than the energies' moved an energy of adsorption by up to 0.03 eV (1.5%), a wider cell (where the site was the same) by 0.02 eV (0.8%), and more held layers by 0.02 eV (0.9%), where the percentages are of those energies' mean size. ", "method": "Plane-wave PAW DFT in our DFT code. rev-vdW-DF2 made the structures and vibrations, from starts that learned potentials proposed, and r²SCAN+rVV10, optB88-vdW and RPBE are single points on those structures. optB88-vdW is close kin to rev-vdW-DF2, so their agreement shows little. RPBE has no dispersion, so it binds large fragments too weakly, to the slab and to each other. A star marks what is adsorbed. Energies are electronic, with no zero-point energy unless they say so. PET-MAD ran with D3 dispersion. The slab is Mo64, with its lowest 32 atoms held, in a cell of 1.12 nm² by 22.5 Å, with a dipole correction. Its k-mesh is 2×2 shifted for structures and 3×3 for energies, which are extrapolated from a Gaussian smearing of 0.2 eV. Each energy had a search for lower electronic states. rev-vdW-DF2's also tested for a magnet, and the other methods have spin only where it found one. In a bond or a structure the slab's atoms are marked (s) and the layer's (l), and z is from the slab's highest atom under the layer alone. Atoms count as bonded within 1.22 times the sum of their covalent radii plus 0.1 Å, and hollows of different stacking aren't told apart. Wavenumbers are with the slab held still, so by the reduced mass the stretch of a bond to one of its atoms is too low, by up to about half where that atom is much the lighter. The layer is held still too, so the stretch of a heavy atom's bond to one of its light atoms can be several times too low. The layer's copies are spectators, and whatever the equation names is added to them. Every structure has that same count, which stay whole on the slab but are arranged anew, and its energy is taken against the layer alone, as its own search arranged it, which needn't be the lowest way. What is added can squeeze the spectators into the rest of a small cell, which can cost more than on a wide face at this coverage. Only a metal atom that is added, bare or in a complex, may bond to spectators, and not if one of its ligands is their like. Any other bond to one counts as another species, and so as another step. Whether such a layer would form, or last at a process's temperature, isn't tested here. Each reactant and product is at its lowest found, in a cell of its own with the whole layer.", "the_layer_alone_in_rev-vdW-DF2": {"copies_by_their_bonds": {"Cl to 3 Mo": 10}}, "search": "The learned potential PET-MAD began 18 scans and 40 guesses with the bonds half made, tried tops in 112 further arrangements of the spectators, and refined the lowest. DFT tried 3 of its lowest paths, and a lower one may exist. Moves between sites, of the spectators too, are taken to be faster than the step.", "known_errors": ["Against 15 barriers of small molecules on Ru, Rh, Ir and NiAl, derived from measurements (three are those of functionals that match molecular beams, one of them RPBE), the mean absolute error was 0.41 eV (46% of the mean size) in rev-vdW-DF2, 0.50 (55%) in r²SCAN+rVV10, 0.35 (39%) in optB88-vdW and 0.16 (18%) in RPBE. On average rev-vdW-DF2 put the 7 from the gas 0.56 eV (77%) too low, the 5 splittings on the surface 0.29 eV (31%) too low and the 3 recombinations 0.28 eV (22%) too high. In rev-vdW-DF2, 29 differences between them of over 0.2 eV (0.87 on average) were 58% off, and 86% had the right sign. So rev-vdW-DF2 missed our pass mark (0.2 eV and 25%, with differences under 50% off and 85% right in sign). RPBE met it. Trends between faces are barely tested. No measured case had a halogen, a precursor or a large ligand, or was on Mo or a silicide.", "That check is of clean faces. Among spectators only two values were checked, water's binding among O on Ru and CO's barrier to burning among O on Rh (with 0.44 of a layer, against the measured 0.5), and the mean absolute error was 0.18 eV (20% of the mean size) in rev-vdW-DF2, 0.33 (37%) in r²SCAN+rVV10, 0.18 (21%) in optB88-vdW and 0.27 (30%) in RPBE. These are too few for a pass.", "A lower arrangement may exist. A fragment that is no step's reactant has seldom had such a start.", "Of 161 random states and tops on covered faces, a search twice as long from another seed found one lower by over 0.1 eV for 29 (18%), by 1.12 eV at most, and only a higher one for 25. It found one for 1 of the 2 that had none.", "In 14 random cases with no spin in the narrower cells, VASP's r²SCAN+rVV10 gave the saddles' heights over their two ends within 0.008 eV of this program's on average (1.0% of their mean size), and 0.04 eV at worst."], "outcome": "The top is a saddle that was converged on DFT's forces, with a negative curvature along its mode. DFT relaxations from its two sides gave the structures before and after it. Those could stop at 0.05 eV/Å, so either may be a shelf and no true minimum.", "top_above_the_reactants_eV": {"covered": {"rev-vdW-DF2": 0.73, "r²SCAN+rVV10": 0.73, "optB88-vdW": 0.72, "RPBE": 0.81, "range": "0.09 eV, 12% of their mean size (0.01 eV without RPBE)"}, "clean": {"rev-vdW-DF2": 0.28, "r²SCAN+rVV10": 0.39, "optB88-vdW": 0.24, "RPBE": 0.27}}, "top_above_the_free_molecule_eV": {"covered": {"rev-vdW-DF2": 0.28, "r²SCAN+rVV10": 0.26, "optB88-vdW": 0.23, "RPBE": 1.57, "range": "1.34 eV, 229% of their mean size (0.05 eV without RPBE)", "signs": "agree"}, "clean": {"rev-vdW-DF2": -1.45, "r²SCAN+rVV10": -1.49, "optB88-vdW": -1.47, "RPBE": -0.64}}, "top_above_the_products_eV": {"covered": {"rev-vdW-DF2": 2.46, "r²SCAN+rVV10": 2.4, "optB88-vdW": 2.47, "RPBE": 2.47, "range": "0.07 eV, 3% of their mean size (0.07 eV without RPBE)"}, "clean": {"rev-vdW-DF2": 2.93, "r²SCAN+rVV10": 3.17, "optB88-vdW": 2.94, "RPBE": 2.84}}, "reaction_energy_eV": {"covered": {"rev-vdW-DF2": -1.73, "r²SCAN+rVV10": -1.67, "optB88-vdW": -1.75, "RPBE": -1.66, "range": "0.09 eV, 5% of their mean size (0.08 eV without RPBE)", "signs": "agree"}, "clean": {"rev-vdW-DF2": -2.65, "r²SCAN+rVV10": -2.78, "optB88-vdW": -2.7, "RPBE": -2.57}}, "rise_of_the_top_from_the_clean_face_eV": {"rev-vdW-DF2": 1.72, "r²SCAN+rVV10": 1.74, "optB88-vdW": 1.7, "RPBE": 2.21, "range": "0.51 eV, 28% of their mean size (0.04 eV without RPBE)", "signs": "agree"}, "rates": {"about": "By transition-state theory, at kT/h over the highest in free energy of the top and the two sides, with no tunnelling, diffusion or count of equivalent paths. Where two fragments meet, a constant is per site, and is to be multiplied by both coverages. The adsorbate's atoms vibrate harmonically on a rigid slab, with imaginary modes and those under 50 cm⁻¹ raised to that, which understates the entropy of what is loosely bound. They leave out the layer's own vibrations and the entropy of its arrangements.", "°C": [200, 300, 400], "forward": {"rev-vdW-DF2_zero_point_change_to_the_top_eV": -0.13, "rev-vdW-DF2_prefactor_over_the_top_at_300_°C_per_s": "1.6e+13", "log10_rate_constant_per_s": {"rev-vdW-DF2": [6.7, 7.9, 8.8], "r²SCAN+rVV10": [6.7, 7.9, 8.8], "optB88-vdW": [6.8, 8.0, 8.8], "RPBE": [5.8, 7.2, 8.2], "range": [1.0, 0.8, 0.6], "range_without_RPBE": [0.1, 0.1, 0.0]}}, "backward": {"rev-vdW-DF2_zero_point_change_to_the_top_eV": -0.04, "rev-vdW-DF2_prefactor_over_the_top_at_300_°C_per_s": "2.0e+13", "log10_rate_constant_per_s": {"rev-vdW-DF2": [-12.5, -8.0, -4.8], "r²SCAN+rVV10": [-12.0, -7.5, -4.4], "optB88-vdW": [-12.7, -8.1, -4.8], "RPBE": [-12.7, -8.1, -4.9], "range": [0.7, 0.6, 0.5], "range_without_RPBE": [0.7, 0.6, 0.4]}}, "from_the_gas": {"about": "Of an ideal gas that is trapped at every collision, and then either leaves or takes this step, on 15 sites a nm². It assumes a free way to where the path begins, which may be a ready hole in the layer, so the real chance may be orders of magnitude lower.", "collisions_per_site_and_s_at_10_Pa": [14000.0, 13000.0, 12000.0], "log10_chance_per_collision_if_the_way_in_is_free": {"rev-vdW-DF2": [-7.6, -7.0, -6.6], "r²SCAN+rVV10": [-7.4, -6.9, -6.4], "optB88-vdW": [-7.1, -6.6, -6.2], "RPBE": [-21.4, -18.4, -16.3], "range": [14.3, 11.8, 10.1], "range_without_RPBE": [0.5, 0.4, 0.4]}}}, "in_rev-vdW-DF2": {"apart": {"N2H4*": "N to 1 Mo (×2)", "NH2*": "N to 2 Mo"}, "along_the_path": {"before": {"eV_against_the_top_on_the_structures_mesh": -0.55, "parting_N1–N4_Å": 1.45, "bonded": "N to 1 Mo (×2)"}, "top": {"eV_against_the_top_on_the_structures_mesh": 0.0, "parting_N1–N4_Å": 1.87, "bonded": "N to 1 Mo (×2)"}, "after": {"eV_against_the_top_on_the_structures_mesh": -2.7, "parting_N1–N4_Å": 2.75, "bonded": "N to 2 Mo (×2)"}}, "at_the_top": {"bonds_to_the_slab_Å": {"N1–Mo(s)": [2.1], "N4–Mo(s)": [2.16]}, "own_bonds_Å": {"N1–H2": 1.03, "N1–H3": 1.03, "N4–H5": 1.02, "N4–H6": 1.03}, "bader_charge_e": -0.21, "bader_charges_e": {"N1": -0.87, "H2": 0.39, "H3": 0.4, "N4": -0.87, "H5": 0.38, "H6": 0.36}, "work_function_eV": {"the_layer_alone": 4.63, "with_it": 4.17}, "wavenumbers_cm-1": "486i 170 252 265 395 437 598 624 801 856 896 961 1438 1481 3226 3310 3365 3420", "to_the_nearest_spectators_Å": ["H3–Cl(l) 2.25", "H2–Cl(l) 2.51", "H2–Cl(l) 2.69"], "structure_Å": "N1 0.00 0.00 1.83; H2 0.52 0.72 2.35; H3 -0.83 -0.29 2.36; N4 1.09 -1.49 2.13; H5 1.95 -1.01 2.40; H6 0.69 -1.96 2.95; Mo(s) -0.20 0.08 -0.26; Mo(s) 0.91 -2.42 0.19; Cl(l) -2.78 -1.34 1.96; Cl(l) 2.90 1.30 1.81; Cl(l) 0.57 3.34 1.75"}}, "notes": ["In RPBE the reactant lies above the free molecule at this structure, so barriers and rates from that state mean little there."], "doubts": ["The barrier to getting through the layer from the gas has no estimate here, and may be what limits this step."], "run_times": ["a search for a fragment's layers with the learned potential PET-MAD (80 atoms): 1,005 s on 16 vCPUs (AMD EPYC).", "anneals by molecular dynamics, and relaxations with a learned potential, and not DFT (74 atoms): 76 s on one shared H100.", "relaxations with a learned potential, and not DFT (74 atoms): 2 s on one shared H100.", "rev-vdW-DF2 relaxation of a slab in our DFT code, 5 runs (74 atoms): 46 to 655 s each on 16 vCPUs (AMD EPYC, Intel Xeon).", "rev-vdW-DF2 single point on a slab in our DFT code, with a search for lower electronic states, 3 runs (74 to 80 atoms): 24 to 397 s each on 16 vCPUs (AMD EPYC, Intel Xeon).", "a search for a fragment's poses with the learned potential PET-MAD (70 atoms): 176 s on 16 vCPUs (AMD EPYC).", "a search for a step's saddles with the learned potential PET-MAD, 2 runs (70 to 80 atoms): 758 to 1,166 s each on 16 vCPUs (AMD EPYC, Intel Xeon).", "a search for a fragment's poses among spectators with the learned potential PET-MAD (80 atoms): 340 s on 16 vCPUs (Intel Xeon).", "rev-vdW-DF2 search for a saddle and its ends in our DFT code, with the learned potential PET-MAD choosing the steps (80 atoms): 3,125 s on 16 vCPUs (Intel Xeon).", "r²SCAN+rVV10 single point on a slab in our DFT code, with a search for lower electronic states, 2 runs (74 to 80 atoms): 142 to 630 s each on 16 vCPUs (AMD EPYC, Intel Xeon).", "optB88-vdW single point on a slab in our DFT code, with a search for lower electronic states, 2 runs (74 to 80 atoms): 40 to 86 s each on 16 vCPUs (AMD EPYC).", "RPBE single point on a slab in our DFT code, with a search for lower electronic states, 2 runs (74 to 80 atoms): 28 to 48 s each on 16 vCPUs (AMD EPYC).", "rev-vdW-DF2 force constants of an adsorbate by finite differences in our DFT code (80 atoms): 699 s on 16 vCPUs (AMD EPYC)."]}